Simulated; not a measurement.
{"formula": "CsYAs2S7", "space_group": "C2", "property": "Bader charges", "method": {"name": "r²SCAN+rVV10, with Bader's analysis of the density", "program": "our DFT code", "known_error": "In our tests on over 100 crystals, our DFT code's and VASP's mean charges of an element differed by 0.01 e in the median, and by about 0.3 e at most, in perchlorates, where our DFT code's match a calculation with all the electrons."}, "notes": ["Sites are numbered by element in the order of the structure's list, and are given only where an element's atoms differ by 0.05 e or more.", "A Bader charge is not an oxidation state: in a salt it's usually smaller, and in an alloy it also counts how the atoms share the space.", "Our own script averages the atoms' charges, and gives any maximum of the density on a bond between two like atoms of a non-metal or metalloid to those atoms.", "The remaining notes are on the crystal's structure and ground state.", "The gap in r²SCAN+rVV10 is typically 20 to 30% too narrow, by our tests."], "values": {"mean_charges_e": {"Cs": 0.86, "Y": 2.04, "As": 1.18, "S": -0.75}, "charges_of_unlike_sites_e": {"S1": -0.57, "S2": -0.78, "S3": -0.79, "S4": -0.78}, "mean_basin_volumes_Å3": {"Cs": 39.1, "Y": 14.8, "As": 14.3, "S": 32.3}}, "structure": {"cell": {"a": 9.208, "b": 10.254, "c": 6.648, "beta": 99.16}, "sites": [["Cs", "2a", 0, 0, 0], ["Y", "2b", 0, 0.6186, 0.5], ["As", "4c", 0.1924, 0.2656, 0.5973], ["S", "2b", 0, 0.128, 0.5], ["S", "4c", 0.1226, 0.4273, 0.7616], ["S", "4c", 0.1631, 0.6468, 0.1924], ["S", "4c", 0.2083, 0.7968, 0.6692]], "relaxed_in": "r²SCAN+rVV10", "starting_structure": "a calculated one from the Open Quantum Materials Database"}, "ground_state": {"method": "r²SCAN+rVV10", "program": "our DFT code", "energy_above_hull_meV_per_atom": 54, "magnetic_order": "none"}, "run_times": {"this_property": ["Our DFT code, r²SCAN+rVV10 single point with Bader charges (11 atoms, 128 k-points): 8 s on 16 vCPUs (AMD EPYC)."]}}